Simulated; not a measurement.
{"formula": "ScIr4CuGa2", "space_group": "P4/mmm", "property": "Mössbauer parameters", "of": {"nucleus": "193Ir"}, "method": {"name": "r²SCAN", "program": "dft", "known_error": "These runs use's own PAW data, which differ from the ground state's."}, "notes": ["Spin–orbit coupling is left out, which can move the gradients at and beside Ir. In our tests it moved some heavy elements' by next to nothing, and Bi's in Bi₂Se₃ by over half."], "values": {"sites": {"Ir": {"isomer_shift_mm_per_s": -0.8, "quadrupole_splitting_mm_per_s": -0.72, "Vzz_1e21_V_per_m2": -4.47, "asymmetry": 0.55, "Vzz_axis": "at right angles to c"}}}, "structure": {"cell": {"a": 4.298, "c": 6.115}, "sites": [["Sc", "1a", 0, 0, 0], ["Ir", "4i", 0, 0.5, 0.2628], ["Cu", "1d", 0.5, 0.5, 0.5], ["Ga", "1b", 0, 0, 0.5], ["Ga", "1c", 0.5, 0.5, 0]], "relaxed_in": "r²SCAN", "starting_structure": "a calculated one from the Open Quantum Materials Database"}, "ground_state": {"method": "r²SCAN", "program": "dft", "energy_above_hull_meV_per_atom": 25, "magnetic_order": "none"}, "notes_on_the_results": {"notes": ["The parameters are for atoms at rest. Velocities are for the γ ray of 73 keV. The splitting has the sign of eQVzz, for the ground level's tabulated quadrupole moment Q of +751 mb (Stone, IAEA, INDC(NDS)-0833, 2021).", "By Löwdin's projections in the DFT code, Ir's d orbitals hold 8.14 electrons, and dxy + dx²−y² − (dxz + dyz)/2 − dz² is 0.00, with z along the axis of Vzz. These counts move charge from anions to cations, so they compare only between sites with like neighbours, and to about 0.03 electron. A positive imbalance makes Vzz more positive, but uneven p orbitals, which aren't counted, often outweigh it.", "The isomer shift is against Ir metal, from the density at the nucleus by a straight line that is fitted to the measured shifts of 7 sites. So few sites make the known error itself unsure, and five of them are complex ions, which we calculated in salts of our own choice."]}, "run_times": {"this_property": ["r²SCAN single point with electric field gradients (8 atoms, 3,528 k-points): 2.8 min on 4 vCPUs (Intel Xeon).", "r²SCAN single point with electric field gradients on a coarser k-mesh as a check (8 atoms, 1,694 k-points): 57 s on 4 vCPUs (Intel Xeon).", "r²SCAN single point (8 atoms, 768 k-points): 27 s on 4 vCPUs (AMD EPYC).", "Together these used 17 vCPU-minutes."]}}